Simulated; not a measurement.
{"step": "Ti(N(CH3)2)2Cl2* + Al(CH3)3* → Ti(N(CH3)2)2Cl* + Al(CH3)3Cl*", "face": "Al₃Ti(110)", "about": "Part of a network of reactions for the thermal atomic layer deposition of Al3Ti on itself. The slab was cut from the crystal at rev-vdW-DF2's lattice (a = 3.833, c = 8.610 Å), and is 8.1 Å thick, with its lowest 57% of atoms held and Al outermost. In rev-vdW-DF2 it had the lowest surface energy of 23 endings of 9 low-index faces that aren't polar, each in its smallest cell, at chemical potentials midway between those of the film's equilibria with its two neighbouring solids. In rev-vdW-DF2's tests of this slab with Cl, CO and an adatom, a finer k-mesh than the energies' moved an energy of adsorption by up to 0.03 eV (1.9%), a wider cell (where the site was the same) by 0.007 eV (0.5%), and more held layers by 0.07 eV (4.5%), where the percentages are of those energies' mean size.", "method": "Plane-wave PAW DFT in our DFT code. rev-vdW-DF2 made the structures and vibrations, from starts that learned potentials proposed, and r²SCAN+rVV10, optB88-vdW and RPBE are single points on those structures. optB88-vdW is close kin to rev-vdW-DF2, so their agreement shows little, and RPBE has no dispersion, so it binds large fragments too weakly. A star marks what is adsorbed. Each fragment is alone in its cell on a clean face, where a film that grows is crowded and rough. Energies are electronic, with no zero-point energy unless they say so. The slab is Al88Ti24, with its lowest 64 atoms held, in a cell of 1.87 nm² by 27.5 Å, with a dipole correction. Its k-mesh is 2×2 shifted for structures and 2×2 shifted for energies, which are extrapolated from a Gaussian smearing of 0.2 eV. Each energy had a search for lower electronic states. rev-vdW-DF2's also tested for a magnet, and the other methods have spin only where it found one. Wavenumbers are with the slab held still, so by the reduced mass the stretch of a bond to one of its atoms is too low, by up to about half where that atom is much the lighter. Reactants and products are each at their lowest found, and apart, from runs that aren't among those timed here. For a metal complex that any cycle doses, a whole silane, H2, O2, O3 and N2O, that is only among the forms in which it lands from the gas. Atoms count as bonded within 1.22 times the sum of their covalent radii plus 0.1 Å, and hollows of different stacking aren't told apart.", "search": "The learned potential PET-MAD began 36 scans and 80 guesses with the bonds half made, and refined the lowest. Another learned potential climbed from 32 copies of the lowest tops. DFT tried 2 of the lowest paths, and a lower one may exist. Moves between sites and conformers are taken to be faster than the step. One calculator jumped between all these structures, which is the likely cause of any warning on its trajectory's energy.", "known_errors": ["Against 15 barriers of small molecules on Ru, Rh, Ir and NiAl, derived from measurements (three are those of functionals that match molecular beams, one of them RPBE), the mean absolute error was 0.41 eV (46% of the mean size) in rev-vdW-DF2, 0.50 (55%) in r²SCAN+rVV10, 0.35 (39%) in optB88-vdW and 0.16 (18%) in RPBE. On average rev-vdW-DF2 put the 7 from the gas 0.56 eV (77%) too low, the 5 splittings on the surface 0.29 eV (31%) too low and the 3 recombinations 0.28 eV (22%) too high. In rev-vdW-DF2, 29 differences between them of over 0.2 eV (0.87 on average) were 58% off, and 86% had the right sign. So rev-vdW-DF2 missed our pass mark (0.2 eV and 25%, with differences under 50% off and 85% right in sign). RPBE met it. Trends between faces are barely tested. No measured case had a halogen, a precursor or a large ligand, or was on Mo or a silicide.", "In all 26 whole reactions that were checked against tabulated enthalpies (of metal halides, carbonyls and RuO₄), all four methods put the way from the gaseous precursor to the film too far uphill, by a mean 1.6 to 1.9 eV a molecule (47% to 57% of the mean size). Their spread doesn't show this error, and how it's shared among the steps is unknown.", "A random 162 steps were searched again on PET-MAD alone, about three times as hard and from another seed. In rev-vdW-DF2 its top was over 0.1 eV lower (about 14% of a typical barrier) in 24, and that much higher in 11. Only 10 of the lower ones were converged saddles that lead to the products, and those were at most 0.5 eV lower.", "As a test of the program alone, VASP made r²SCAN+rVV10 single points on the same structures for 1099 steps of smaller fragments without spin. Its barriers differed from our DFT code's by a mean 0.004 eV (0.6% of their mean size), and by at most 0.03."], "outcome": "On the lowest proposed path DFT couldn't converge this step's saddle, so the barrier is only an estimate, which may be too high or too low. The top is no stationary point: DFT relaxed it with its reacting coordinates held where PET-MAD's path was highest, and with springs on any other bond within the adsorbate that was about to part. ", "reaction_energy_eV": {"rev-vdW-DF2": 0.42, "r²SCAN+rVV10": 0.53, "optB88-vdW": 0.29, "RPBE": -0.11, "range": "0.64 eV, 190% of their mean size (0.24 eV without RPBE)", "signs": "differ, but only by RPBE's"}, "in_rev-vdW-DF2": {"apart": {"Ti(N(CH3)2)2Cl2*": "Ti to 4 Al and 1 Ti; N to 1 Al (×2); Cl to 1 Al (×2)", "Al(CH3)3*": "Al to 2 Al and 1 Ti; C to 1 Al (×2)", "Al(CH3)3Cl*": "C to 1 Al; Cl to 1 Al", "Ti(N(CH3)2)2Cl*": "Ti to 4 Al and 1 Ti; N to 1 Al (×2)"}, "at_the_top": {"bonds_to_the_slab_Å": {"Ti1–Ti(s)": [2.73], "Ti1–Al(s)": [2.84, 2.91, 2.92, 3.01], "N6–Al(s)": [1.98], "N15–Al(s)": [1.99], "Cl20–Al(s)": [2.27], "Cl21–Al(s)": [2.41]}, "own_bonds_Å": {"Ti1–N6": 2.1, "C2–N6": 1.47, "Ti1–C7": 2.5, "N6–C7": 1.45, "Ti1–H9": 2.12, "Ti1–N15": 2.2, "C11–N15": 1.48, "N15–C16": 1.48, "Ti1–Cl21": 2.45, "Al22–C23": 1.97, "Al22–C27": 1.97, "Al22–C31": 1.97}, "bader_charge_e": -1.9, "bader_charges_e": {"Ti1": 1.22, "C2": 0.32, "N6": -1.36, "C7": 0.27, "C11": 0.29, "N15": -1.36, "C16": 0.3, "Cl20": -0.83, "Cl21": -0.76, "Al22": 2.25, "C23": -0.73, "C27": -0.74, "C31": -0.72}, "work_function_eV": {"clean": 4.31, "with_it": 4.05}, "d_band_centre_of_the_bonded_atoms_when_clean_eV": 1.23, "moment_of_the_cell_μB": 0.51, "largest_move_of_a_slab_atom_Å": 0.2, "wavenumbers_cm-1": "43i 27i 21 34 37 40 46 56 62 65 74 76 92 116 123 139 141 161 163 171 173 182 188 197 204 210 227 233 241 247 258 285 290 306 315 381 402 475 484 503 531 545 570 623 627 688 726 731 885 900 1012 1041 1059 1070 1081 1110 1123 1140 1162 1175 1181 1192 1195 1347 1384 1387 1391 1393 1394 1401 1401 1404 1412 1413 1416 1424 1434 1436 1440 1452 1491 2651 2861 2885 2895 2907 2908 2912 2927 2934 2947 2958 2965 2970 2970 2989 2992 2996 2996 3010 3011 3014"}}, "notes": ["Whatever has over nine atoms other than H is in a wider cell than the rest. Each energy is taken against its own cell's clean slab."], "doubts": ["Some of these results are doubtful; see the notes after them."], "notes_on_the_results": {"doubts": ["The top has a moment in r²SCAN+rVV10 that differs from rev-vdW-DF2's by over 2 μB, so that energy may include the slab's own magnetism."]}, "run_times": ["a search for a fragment's poses with the learned potential PET-MAD (133 atoms): 1,255 s on 16 vCPUs (AMD EPYC).", "a search for a step's saddles with the learned potential PET-MAD (146 atoms): 9,555 s on 16 vCPUs (Intel Xeon).", "rev-vdW-DF2 search for a saddle and its ends in our DFT code, with the learned potential PET-MAD choosing the steps (146 atoms): 11,769 s on 16 vCPUs (AMD EPYC).", "rev-vdW-DF2 relaxation of a slab in our DFT code (112 atoms): 39 s on 16 vCPUs (AMD EPYC).", "rev-vdW-DF2 single point on a slab in our DFT code, with a search for lower electronic states, 3 runs (112 to 146 atoms): 21 to 521 s each on 16 vCPUs (AMD EPYC, Intel Xeon).", "r²SCAN+rVV10 single point on a slab in our DFT code, with a search for lower electronic states, 2 runs (112 to 146 atoms): 121 to 3,206 s each on 16 vCPUs (AMD EPYC, Intel Xeon).", "optB88-vdW single point on a slab in our DFT code, with a search for lower electronic states, 2 runs (112 to 146 atoms): 41 to 448 s each on 16 vCPUs (AMD EPYC, Intel Xeon).", "RPBE single point on a slab in our DFT code, with a search for lower electronic states, 2 runs (112 to 146 atoms): 27 to 117 s each on 16 vCPUs (AMD EPYC).", "searches for saddles and their ends with a learned potential, and not DFT (146 atoms): 35 s on one shared H100.", "rev-vdW-DF2 force constants of an adsorbate by finite differences in our DFT code, 6 runs (146 atoms): 1,044 to 4,198 s each on 16 vCPUs (AMD EPYC, Intel Xeon)."]}